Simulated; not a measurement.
{"formula": "KNaLaNbO5", "space_group": "P4/nmm", "property": "electric field gradients and quadrupole couplings", "method": {"name": "r²SCAN", "program": "dft", "known_error": "In our tests on 74 crystals, 83 quadrupole couplings of various elements lay typically 10% from the measured ones, and within 25% four times in five, though small ones can be far off."}, "notes": ["The gradients are for atoms at rest. Vzz is the tensor's principal value of largest size. A coupling is the size of eQVzz/h, for the isotope's tabulated quadrupole moment Q (Stone, IAEA, INDC(NDS)-0833, 2021). A site's number counts its element's sites in the structure's order.", "The remaining notes are on the crystal's structure and ground state.", "In a wide-gap oxide of Ti, V, Nb, Ta, Mo or W, the gap in r²SCAN is typically 0 to 15% below the measured edge of absorption, by our tests."], "values": {"sites": {"K": {"Vzz_1e21_V_per_m2": 1.62, "asymmetry": 0.0, "isotope": "39K", "quadrupole_coupling_size_MHz": 2.36, "highest_NQR_line_MHz": 1.18}, "Na": {"Vzz_1e21_V_per_m2": 0.64, "asymmetry": 0.0, "Vzz_axis": "along c (towards a neighbouring O)", "isotope": "23Na", "quadrupole_coupling_size_MHz": 1.61, "highest_NQR_line_MHz": 0.807}, "La": {"Vzz_1e21_V_per_m2": 0.87, "asymmetry": 0.0, "isotope": "139La", "quadrupole_coupling_size_MHz": 4.32, "highest_NQR_line_MHz": 0.925}, "Nb": {"Vzz_1e21_V_per_m2": 9.68, "asymmetry": 0.0, "isotope": "93Nb", "quadrupole_coupling_size_MHz": 74.9, "highest_NQR_line_MHz": 12.5}, "O1": {"Vzz_1e21_V_per_m2": 0.007, "asymmetry": 0.0, "isotope": "17O", "quadrupole_coupling_size_MHz": 0.0045, "highest_NQR_line_MHz": 0.0014}, "O2": {"Vzz_1e21_V_per_m2": 2.22, "asymmetry": 0.58, "isotope": "17O", "quadrupole_coupling_size_MHz": 1.38, "highest_NQR_line_MHz": 0.39}}}, "structure": {"origin_choice": 2, "cell": {"a": 5.796, "c": 8.271}, "sites": [["K", "2a", 0.75, 0.25, 0], ["Na", "2c", 0.25, 0.25, 0.2413], ["La", "2b", 0.75, 0.25, 0.5], ["Nb", "2c", 0.25, 0.25, 0.747], ["O", "2c", 0.25, 0.25, 0.9686], ["O", "8j", 0.0216, 0.0216, 0.6762]], "relaxed_in": "r²SCAN", "starting_structure": "a measured one from the Crystallography Open Database"}, "ground_state": {"method": "r²SCAN", "program": "dft", "energy_above_hull_meV_per_atom": 0, "magnetic_order": "none"}, "run_times": {"this_property": ["r²SCAN single point with electric field gradients (18 atoms, 150 k-points): 15 s on 4 vCPUs (AMD EPYC)."]}}